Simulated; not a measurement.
{"formula": "Rb2Li5B7O14", "space_group": "Ama2", "property": "Raman spectrum", "method": {"name": "harmonic modes at Γ, from force constants, Born charges and Raman tensors by perturbation theory in r²SCAN, with Placzek's formula for a powder's areas at 532 nm and 300 K, off resonance", "program": "The DFT code, with our own scripts for the modes, their symmetries and their areas", "known_error": "In our tests on 40 insulators, half of 110 measured Raman lines were met within 1.4%, and nine in ten within 7%; the line of largest area was the one that is measured strongest in 8 of 10 crystals (whose spectra we took from memory), and no efficiency was set against a measured one."}, "notes": ["Strongest means of largest area. Widths aren't calculated, and a narrow line may stand taller.", "Only a few kinds of bond are examined in naming a mode's motion, so it may also stretch others.", "Stability away from Γ wasn't calculated.", "The remaining notes are on the crystal's structure and ground state.", "The gap in r²SCAN is typically 20 to 30% too narrow, by our tests."], "caution": "Some of these results are doubtful; see the notes after them.", "structure": {"cell": {"a": 20.637, "b": 13.455, "c": 4.399}, "sites": [["Rb", "8c", 0.1551, 0.1939, 0], ["Li", "4b", 0.25, 0.3364, 0.5039], ["Li", "8c", 0.0113, 0.084, 0.9859], ["Li", "8c", 0.0629, 0.4842, 0.9825], ["B", "4b", 0.25, 0.098, 0.4981], ["B", "8c", 0.0066, 0.1996, 0.5084], ["B", "8c", 0.1262, 0.4308, 0.5104], ["B", "8c", 0.1895, 0.4363, 0.0066], ["O", "4b", 0.25, 0.1974, 0.4957], ["O", "4b", 0.25, 0.3914, 0.9079], ["O", "8c", 0.0078, 0.2181, 0.8258], ["O", "8c", 0.0186, 0.1091, 0.4115], ["O", "8c", 0.072, 0.4784, 0.4198], ["O", "8c", 0.1334, 0.4049, 0.8172], ["O", "8c", 0.1758, 0.4013, 0.321], ["O", "8c", 0.1919, 0.0457, 0.4987]], "relaxed_in": "r²SCAN", "starting_structure": "a measured one from the Crystallography Open Database"}, "values": {"lines_allowed_by_symmetry": 165, "strongest_line_cm-1": 1518, "strongest_line_percent_of_area": 10, "strongest_line_efficiency_1e-9_per_cm_per_sr": 5.5, "total_efficiency_1e-9_per_cm_per_sr": 53, "lines": [{"frequency_cm-1": 35, "symmetry": "B1", "area_percent_of_strongest": null, "kinetic_energy_and_motion": "O 59%, B 16%, Li 15%"}, {"frequency_cm-1": 37, "symmetry": "B2", "area_percent_of_strongest": null, "kinetic_energy_and_motion": "Rb 72%, O 20%"}, {"frequency_cm-1": 38, "symmetry": "A1", "area_percent_of_strongest": null, "kinetic_energy_and_motion": "Rb 57%, O 31%"}, {"frequency_cm-1": 48, "symmetry": "B2", "area_percent_of_strongest": null, "kinetic_energy_and_motion": "O 56%, Rb 16%"}, {"frequency_cm-1": 53, "symmetry": "A2", "area_percent_of_strongest": "<1", "kinetic_energy_and_motion": "Rb 81%"}, {"frequency_cm-1": 60, "symmetry": "A1", "area_percent_of_strongest": 2, "kinetic_energy_and_motion": "Rb 52%, O 33%"}, {"frequency_cm-1": 63, "symmetry": "B1", "area_percent_of_strongest": 2, "kinetic_energy_and_motion": "Rb 75%, O 18%"}, {"frequency_cm-1": 66, "symmetry": "A2", "area_percent_of_strongest": "<1", "kinetic_energy_and_motion": "Rb 99%"}, {"frequency_cm-1": 66, "symmetry": "B1", "area_percent_of_strongest": 24, "kinetic_energy_and_motion": "Rb 97%"}, {"frequency_cm-1": 74, "symmetry": "A2", "area_percent_of_strongest": "<1", "kinetic_energy_and_motion": "Rb 90%"}, {"frequency_cm-1": 80, "symmetry": "B2", "area_percent_of_strongest": "<1", "kinetic_energy_and_motion": "Rb 61%, O 29%"}, {"frequency_cm-1": 85, "symmetry": "A2", "area_percent_of_strongest": "<1", "kinetic_energy_and_motion": "O 63%, B 20%"}, {"frequency_cm-1": 87, "symmetry": "B1", "area_percent_of_strongest": "<1", "kinetic_energy_and_motion": "Rb 65%, O 25%"}, {"frequency_cm-1": 91, "symmetry": "A1", "area_percent_of_strongest": 10, "kinetic_energy_and_motion": "Rb 79%, O 15%"}, {"frequency_cm-1": 100, "symmetry": "B2", "area_percent_of_strongest": 2, "kinetic_energy_and_motion": "O 48%, Rb 35%"}, {"frequency_cm-1": 103, "symmetry": "B1", "area_percent_of_strongest": 8, "kinetic_energy_and_motion": "O 77%, B 19%"}, {"frequency_cm-1": 107, "symmetry": "B2", "area_percent_of_strongest": 6, "kinetic_energy_and_motion": "O 60%, Rb 19%, B 19%"}, {"frequency_cm-1": 108, "symmetry": "A1", "area_percent_of_strongest": 65, "kinetic_energy_and_motion": "Rb 62%, O 28%"}, {"frequency_cm-1": 113, "symmetry": "B2", "area_percent_of_strongest": 1, "kinetic_energy_and_motion": "Rb 55%, O 34%"}, {"frequency_cm-1": 123, "symmetry": "A2", "area_percent_of_strongest": 1, "kinetic_energy_and_motion": "O 86%"}, {"frequency_cm-1": 125, "symmetry": "B1", "area_percent_of_strongest": 22, "kinetic_energy_and_motion": "O 85%"}, {"frequency_cm-1": 128, "symmetry": "A1", "area_percent_of_strongest": 39, "kinetic_energy_and_motion": "O 78%"}, {"frequency_cm-1": 130, "symmetry": "A2", "area_percent_of_strongest": 1, "kinetic_energy_and_motion": "O 88%"}, {"frequency_cm-1": 139, "symmetry": "B1", "area_percent_of_strongest": 8, "kinetic_energy_and_motion": "O 73%"}, {"frequency_cm-1": 139, "symmetry": "A1", "area_percent_of_strongest": 18, "kinetic_energy_and_motion": "O 77%"}, {"frequency_cm-1": 140, "symmetry": "A2", "area_percent_of_strongest": 6, "kinetic_energy_and_motion": "O 57%, Rb 20%, B 19%"}, {"frequency_cm-1": 155, "symmetry": "B2", "area_percent_of_strongest": 48, "kinetic_energy_and_motion": "O 82%"}, {"frequency_cm-1": 163, "symmetry": "A2", "area_percent_of_strongest": "<1", "kinetic_energy_and_motion": "O 78%, B 16%"}, {"frequency_cm-1": 167, "symmetry": "A1", "area_percent_of_strongest": 4, "kinetic_energy_and_motion": "O 79%, B 17%"}, {"frequency_cm-1": 172, "symmetry": "B2", "area_percent_of_strongest": "<1", "kinetic_energy_and_motion": "O 80%"}, {"frequency_cm-1": 177, "symmetry": "B1", "area_percent_of_strongest": 4, "kinetic_energy_and_motion": "O 77%, B 18%"}, {"frequency_cm-1": 183, "symmetry": "B2", "area_percent_of_strongest": 1, "kinetic_energy_and_motion": "O 97%"}, {"frequency_cm-1": 184, "symmetry": "A1", "area_percent_of_strongest": 5, "kinetic_energy_and_motion": "O 96%"}, {"frequency_cm-1": 192, "symmetry": "A2", "area_percent_of_strongest": 3, "kinetic_energy_and_motion": "O 84%"}, {"frequency_cm-1": 199, "symmetry": "A1", "area_percent_of_strongest": 1, "kinetic_energy_and_motion": "O 96%"}, {"frequency_cm-1": 200, "symmetry": "A2", "area_percent_of_strongest": "<1", "kinetic_energy_and_motion": "O 89%"}, {"frequency_cm-1": 210, "symmetry": "B1", "area_percent_of_strongest": 2, "kinetic_energy_and_motion": "O 87%"}, {"frequency_cm-1": 226, "symmetry": "A1", "area_percent_of_strongest": 4, "kinetic_energy_and_motion": "O 58%, Li 37%"}, {"frequency_cm-1": 226, "symmetry": "A2", "area_percent_of_strongest": 7, "kinetic_energy_and_motion": "O 56%, Li 39%"}, {"frequency_cm-1": 228, "symmetry": "B2", "area_percent_of_strongest": "<1", "kinetic_energy_and_motion": "O 80%"}, {"frequency_cm-1": 241, "symmetry": "B1", "area_percent_of_strongest": "<1", "kinetic_energy_and_motion": "O 77%"}, {"frequency_cm-1": 267, "symmetry": "B2", "area_percent_of_strongest": "<1", "kinetic_energy_and_motion": "O 79%"}, {"frequency_cm-1": 275, "symmetry": "A1", "area_percent_of_strongest": 4, "kinetic_energy_and_motion": "O 74%, B 16%"}, {"frequency_cm-1": 290, "symmetry": "B1", "area_percent_of_strongest": "<1", "kinetic_energy_and_motion": "O 53%, Li 41%"}, {"frequency_cm-1": 297, "symmetry": "A2", "area_percent_of_strongest": "<1", "kinetic_energy_and_motion": "O 76%, Li 17%"}, {"frequency_cm-1": 303, "symmetry": "B2", "area_percent_of_strongest": 2, "kinetic_energy_and_motion": "Li 74%, O 23%"}, {"frequency_cm-1": 303, "symmetry": "B1", "area_percent_of_strongest": 5, "kinetic_energy_and_motion": "Li 51%, O 46%"}, {"frequency_cm-1": 311, "symmetry": "A1", "area_percent_of_strongest": 12, "kinetic_energy_and_motion": "O 72%, Li 22%"}, {"frequency_cm-1": 319, "symmetry": "A2", "area_percent_of_strongest": 6, "kinetic_energy_and_motion": "O 53%, Li 37%"}, {"frequency_cm-1": 323, "symmetry": "A1", "area_percent_of_strongest": 6, "kinetic_energy_and_motion": "O 47%, Li 43%"}, {"frequency_cm-1": 332, "symmetry": "B2", "area_percent_of_strongest": "<1", "kinetic_energy_and_motion": "O 75%, Li 21%"}, {"frequency_cm-1": 338, "symmetry": "B1", "area_percent_of_strongest": "<1", "kinetic_energy_and_motion": "O 85%"}, {"frequency_cm-1": 342, "symmetry": "A2", "area_percent_of_strongest": 3, "kinetic_energy_and_motion": "O 73%, Li 21%"}, {"frequency_cm-1": 349, "symmetry": "A1", "area_percent_of_strongest": 5, "kinetic_energy_and_motion": "O 83%"}, {"frequency_cm-1": 350, "symmetry": "A2", "area_percent_of_strongest": "<1", "kinetic_energy_and_motion": "O 88%"}, {"frequency_cm-1": 350, "symmetry": "B1", "area_percent_of_strongest": 1, "kinetic_energy_and_motion": "Li 49%, O 48%"}, {"frequency_cm-1": 351, "symmetry": "B2", "area_percent_of_strongest": 8, "kinetic_energy_and_motion": "Li 49%, O 48%"}, {"frequency_cm-1": 370, "symmetry": "B1", "area_percent_of_strongest": 2, "kinetic_energy_and_motion": "O 81%"}, {"frequency_cm-1": 373, "symmetry": "A2", "area_percent_of_strongest": 2, "kinetic_energy_and_motion": "O 86%"}, {"frequency_cm-1": 380, "symmetry": "A1", "area_percent_of_strongest": 8, "kinetic_energy_and_motion": "Li 56%, O 39%"}, {"frequency_cm-1": 385, "symmetry": "B2", "area_percent_of_strongest": "<1", "kinetic_energy_and_motion": "Li 68%, O 28%"}, {"frequency_cm-1": 394, "symmetry": "A2", "area_percent_of_strongest": "<1", "kinetic_energy_and_motion": "Li 69%, O 27%"}, {"frequency_cm-1": 400, "symmetry": "B2", "area_percent_of_strongest": "<1", "kinetic_energy_and_motion": "O 58%, Li 33%"}, {"frequency_cm-1": 404, "symmetry": "A1", "area_percent_of_strongest": 8, "kinetic_energy_and_motion": "O 50%, Li 44%"}, {"frequency_cm-1": 406, "symmetry": "B1", "area_percent_of_strongest": 2, "kinetic_energy_and_motion": "Li 74%, O 22%"}, {"frequency_cm-1": 412, "symmetry": "B2", "area_percent_of_strongest": 1, "kinetic_energy_and_motion": "O 68%, Li 24%"}, {"frequency_cm-1": 412, "symmetry": "A1", "area_percent_of_strongest": 20, "kinetic_energy_and_motion": "O 63%, Li 29%"}, {"frequency_cm-1": 418, "symmetry": "A1", "area_percent_of_strongest": 12, "kinetic_energy_and_motion": "Li 84%"}, {"frequency_cm-1": 418, "symmetry": "A2", "area_percent_of_strongest": "<1", "kinetic_energy_and_motion": "Li 91%"}, {"frequency_cm-1": 433, "symmetry": "B2", "area_percent_of_strongest": 1, "kinetic_energy_and_motion": "Li 77%, O 18%"}, {"frequency_cm-1": 436, "symmetry": "B1", "area_percent_of_strongest": 1, "kinetic_energy_and_motion": "Li 57%, O 41%"}, {"frequency_cm-1": 442, "symmetry": "B2", "area_percent_of_strongest": 9, "kinetic_energy_and_motion": "O 54%, Li 43%"}, {"frequency_cm-1": 444, "symmetry": "A1", "area_percent_of_strongest": 13, "kinetic_energy_and_motion": "O 48%, Li 41%"}, {"frequency_cm-1": 451, "symmetry": "B1", "area_percent_of_strongest": "<1", "kinetic_energy_and_motion": "O 65%, Li 32%"}, {"frequency_cm-1": 452, "symmetry": "B2", "area_percent_of_strongest": 2, "kinetic_energy_and_motion": "O 56%, Li 40%"}, {"frequency_cm-1": 452, "symmetry": "A1", "area_percent_of_strongest": 5, "kinetic_energy_and_motion": "O 66%, Li 31%"}, {"frequency_cm-1": 453, "symmetry": "A2", "area_percent_of_strongest": 1, "kinetic_energy_and_motion": "O 65%, Li 33%"}, {"frequency_cm-1": 457, "symmetry": "B1", "area_percent_of_strongest": "<1", "kinetic_energy_and_motion": "Li 84%"}, {"frequency_cm-1": 475, "symmetry": "A2", "area_percent_of_strongest": 1, "kinetic_energy_and_motion": "Li 59%, O 34%"}, {"frequency_cm-1": 483, "symmetry": "B1", "area_percent_of_strongest": "<1", "kinetic_energy_and_motion": "Li 76%, O 21%"}, {"frequency_cm-1": 486, "symmetry": "B2", "area_percent_of_strongest": "<1", "kinetic_energy_and_motion": "Li 72%, O 24%"}, {"frequency_cm-1": 493, "symmetry": "B1", "area_percent_of_strongest": 1, "kinetic_energy_and_motion": "Li 55%, O 40%"}, {"frequency_cm-1": 493, "symmetry": "A1", "area_percent_of_strongest": 2, "kinetic_energy_and_motion": "Li 91%"}, {"frequency_cm-1": 496, "symmetry": "B2", "area_percent_of_strongest": "<1", "kinetic_energy_and_motion": "Li 75%, O 22%"}, {"frequency_cm-1": 497, "symmetry": "A2", "area_percent_of_strongest": "<1", "kinetic_energy_and_motion": "Li 86%"}, {"frequency_cm-1": 505, "symmetry": "A1", "area_percent_of_strongest": 3, "kinetic_energy_and_motion": "Li 57%, O 38%"}, {"frequency_cm-1": 509, "symmetry": "B2", "area_percent_of_strongest": "<1", "kinetic_energy_and_motion": "Li 50%, O 45%"}, {"frequency_cm-1": 514, "symmetry": "B1", "area_percent_of_strongest": "<1", "kinetic_energy_and_motion": "Li 82%, O 16%"}, {"frequency_cm-1": 545, "symmetry": "B2", "area_percent_of_strongest": "<1", "kinetic_energy_and_motion": "Li 52%, O 36%"}, {"frequency_cm-1": 545, "symmetry": "A2", "area_percent_of_strongest": "<1", "kinetic_energy_and_motion": "Li 83%"}, {"frequency_cm-1": 548, "symmetry": "A1", "area_percent_of_strongest": 34, "kinetic_energy_and_motion": "Li 56%, O 35%"}, {"frequency_cm-1": 566, "symmetry": "A1", "area_percent_of_strongest": 39, "kinetic_energy_and_motion": "O 47%, Li 41%"}, {"frequency_cm-1": 568, "symmetry": "B2", "area_percent_of_strongest": "<1", "kinetic_energy_and_motion": "O 45%, Li 42%"}, {"frequency_cm-1": 582, "symmetry": "A2", "area_percent_of_strongest": "<1", "kinetic_energy_and_motion": "Li 39%, O 38%, B 23%"}, {"frequency_cm-1": 594, "symmetry": "A1", "area_percent_of_strongest": 2, "kinetic_energy_and_motion": "Li 86%"}, {"frequency_cm-1": 599, "symmetry": "B1", "area_percent_of_strongest": 2, "kinetic_energy_and_motion": "O 55%, B 39%"}, {"frequency_cm-1": 606, "symmetry": "A2", "area_percent_of_strongest": "<1", "kinetic_energy_and_motion": "Li 49%, O 32%, B 19%"}, {"frequency_cm-1": 638, "symmetry": "B1", "area_percent_of_strongest": 2, "kinetic_energy_and_motion": "O 69%, B 25%"}, {"frequency_cm-1": 639, "symmetry": "A2", "area_percent_of_strongest": "<1", "kinetic_energy_and_motion": "O 65%, B 30%"}, {"frequency_cm-1": 640, "symmetry": "A1", "area_percent_of_strongest": 35, "kinetic_energy_and_motion": "O 65%, B 30%"}, {"frequency_cm-1": 641, "symmetry": "A2", "area_percent_of_strongest": "<1", "kinetic_energy_and_motion": "O 68%, B 24%"}, {"frequency_cm-1": 662, "symmetry": "B2", "area_percent_of_strongest": 1, "kinetic_energy_and_motion": "O 75%, B 23%"}, {"frequency_cm-1": 664, "symmetry": "A1", "area_percent_of_strongest": 3, "kinetic_energy_and_motion": "O 72%, B 22%"}, {"frequency_cm-1": 689, "symmetry": "A1", "area_percent_of_strongest": 3, "kinetic_energy_and_motion": "B 89%"}, {"frequency_cm-1": 689, "symmetry": "A2", "area_percent_of_strongest": "<1", "kinetic_energy_and_motion": "B 89%"}, {"frequency_cm-1": 696, "symmetry": "B1", "area_percent_of_strongest": 2, "kinetic_energy_and_motion": "B 60%, O 40%"}, {"frequency_cm-1": 698, "symmetry": "A2", "area_percent_of_strongest": "<1", "kinetic_energy_and_motion": "B 62%, O 38%"}, {"frequency_cm-1": 713, "symmetry": "B1", "area_percent_of_strongest": 4, "kinetic_energy_and_motion": "O 50%, B 48%"}, {"frequency_cm-1": 716, "symmetry": "B2", "area_percent_of_strongest": 4, "kinetic_energy_and_motion": "O 68%, B 29%"}, {"frequency_cm-1": 718, "symmetry": "A1", "area_percent_of_strongest": 17, "kinetic_energy_and_motion": "O 77%, B 21%"}, {"frequency_cm-1": 725, "symmetry": "B2", "area_percent_of_strongest": 3, "kinetic_energy_and_motion": "O 82%"}, {"frequency_cm-1": 726, "symmetry": "A1", "area_percent_of_strongest": 78, "kinetic_energy_and_motion": "O 62%, B 36%"}, {"frequency_cm-1": 730, "symmetry": "B2", "area_percent_of_strongest": "<1", "kinetic_energy_and_motion": "O 63%, B 36%"}, {"frequency_cm-1": 731, "symmetry": "B1", "area_percent_of_strongest": 3, "kinetic_energy_and_motion": "O 70%, B 28%"}, {"frequency_cm-1": 731, "symmetry": "A2", "area_percent_of_strongest": 1, "kinetic_energy_and_motion": "O 77%, B 16%"}, {"frequency_cm-1": 733, "symmetry": "B2", "area_percent_of_strongest": "<1", "kinetic_energy_and_motion": "B 77%, O 23%"}, {"frequency_cm-1": 733, "symmetry": "A1", "area_percent_of_strongest": 2, "kinetic_energy_and_motion": "B 76%, O 24%"}, {"frequency_cm-1": 737, "symmetry": "A1", "area_percent_of_strongest": 8, "kinetic_energy_and_motion": "O 72%, B 18%"}, {"frequency_cm-1": 744, "symmetry": "A2", "area_percent_of_strongest": 1, "kinetic_energy_and_motion": "O 84%"}, {"frequency_cm-1": 747, "symmetry": "B1", "area_percent_of_strongest": 2, "kinetic_energy_and_motion": "O 82%"}, {"frequency_cm-1": 750, "symmetry": "B2", "area_percent_of_strongest": "<1", "kinetic_energy_and_motion": "B 53%, O 40%"}, {"frequency_cm-1": 761, "symmetry": "A1", "area_percent_of_strongest": 9, "kinetic_energy_and_motion": "O 65%, B 34%"}, {"frequency_cm-1": 761, "symmetry": "B2", "area_percent_of_strongest": "<1", "kinetic_energy_and_motion": "O 65%, B 34%"}, {"frequency_cm-1": 784, "symmetry": "B1", "area_percent_of_strongest": 1, "kinetic_energy_and_motion": "O 56%, B 44%"}, {"frequency_cm-1": 790, "symmetry": "A2", "area_percent_of_strongest": "<1", "kinetic_energy_and_motion": "O 60%, B 38%"}, {"frequency_cm-1": 871, "symmetry": "B1", "area_percent_of_strongest": 6, "kinetic_energy_and_motion": "B 67%, O 33%; stretches B–O"}, {"frequency_cm-1": 872, "symmetry": "A2", "area_percent_of_strongest": "<1", "kinetic_energy_and_motion": "B 67%, O 33%; stretches B–O"}, {"frequency_cm-1": 882, "symmetry": "A1", "area_percent_of_strongest": 4, "kinetic_energy_and_motion": "B 58%, O 41%; stretches B–O"}, {"frequency_cm-1": 882, "symmetry": "B2", "area_percent_of_strongest": 1, "kinetic_energy_and_motion": "B 58%, O 41%; stretches B–O"}, {"frequency_cm-1": 909, "symmetry": "A1", "area_percent_of_strongest": 2, "kinetic_energy_and_motion": "B 54%, O 46%; stretches B–O"}, {"frequency_cm-1": 910, "symmetry": "B2", "area_percent_of_strongest": "<1", "kinetic_energy_and_motion": "B 53%, O 46%; stretches B–O"}, {"frequency_cm-1": 945, "symmetry": "B1", "area_percent_of_strongest": "<1", "kinetic_energy_and_motion": "B 59%, O 41%; stretches B–O"}, {"frequency_cm-1": 946, "symmetry": "A2", "area_percent_of_strongest": "<1", "kinetic_energy_and_motion": "B 59%, O 40%; stretches B–O"}, {"frequency_cm-1": 992, "symmetry": "A1", "area_percent_of_strongest": 45, "kinetic_energy_and_motion": "O 79%, B 21%; stretches B–O"}, {"frequency_cm-1": 992, "symmetry": "B2", "area_percent_of_strongest": 10, "kinetic_energy_and_motion": "O 79%, B 21%; stretches B–O"}, {"frequency_cm-1": 999, "symmetry": "B1", "area_percent_of_strongest": "<1", "kinetic_energy_and_motion": "O 71%, B 28%; stretches B–O"}, {"frequency_cm-1": 1008, "symmetry": "A2", "area_percent_of_strongest": "<1", "kinetic_energy_and_motion": "O 85%; stretches B–O"}, {"frequency_cm-1": 1044, "symmetry": "B1", "area_percent_of_strongest": "<1", "kinetic_energy_and_motion": "O 61%, B 37%; stretches B–O"}, {"frequency_cm-1": 1066, "symmetry": "A2", "area_percent_of_strongest": 5, "kinetic_energy_and_motion": "B 55%, O 44%; stretches B–O"}, {"frequency_cm-1": 1071, "symmetry": "B2", "area_percent_of_strongest": "<1", "kinetic_energy_and_motion": "O 87%; stretches B–O"}, {"frequency_cm-1": 1071, "symmetry": "B1", "area_percent_of_strongest": "<1", "kinetic_energy_and_motion": "O 87%; stretches B–O"}, {"frequency_cm-1": 1075, "symmetry": "A1", "area_percent_of_strongest": 3, "kinetic_energy_and_motion": "O 56%, B 43%; stretches B–O"}, {"frequency_cm-1": 1075, "symmetry": "B2", "area_percent_of_strongest": 1, "kinetic_energy_and_motion": "O 57%, B 43%; stretches B–O"}, {"frequency_cm-1": 1103, "symmetry": "A2", "area_percent_of_strongest": "<1", "kinetic_energy_and_motion": "O 50%, B 49%; stretches B–O"}, {"frequency_cm-1": 1103, "symmetry": "A1", "area_percent_of_strongest": 2, "kinetic_energy_and_motion": "O 50%, B 49%; stretches B–O"}, {"frequency_cm-1": 1111, "symmetry": "B2", "area_percent_of_strongest": "<1", "kinetic_energy_and_motion": "B 66%, O 34%; stretches B–O"}, {"frequency_cm-1": 1112, "symmetry": "A1", "area_percent_of_strongest": 22, "kinetic_energy_and_motion": "B 65%, O 34%; stretches B–O"}, {"frequency_cm-1": 1158, "symmetry": "B1", "area_percent_of_strongest": "<1", "kinetic_energy_and_motion": "B 79%, O 21%; stretches B–O"}, {"frequency_cm-1": 1158, "symmetry": "B2", "area_percent_of_strongest": "<1", "kinetic_energy_and_motion": "B 79%, O 21%; stretches B–O"}, {"frequency_cm-1": 1219, "symmetry": "B1", "area_percent_of_strongest": "<1", "kinetic_energy_and_motion": "B 76%, O 24%; stretches B–O"}, {"frequency_cm-1": 1220, "symmetry": "A2", "area_percent_of_strongest": "<1", "kinetic_energy_and_motion": "B 76%, O 24%; stretches B–O"}, {"frequency_cm-1": 1234, "symmetry": "B2", "area_percent_of_strongest": 2, "kinetic_energy_and_motion": "B 75%, O 25%; stretches B–O"}, {"frequency_cm-1": 1235, "symmetry": "A1", "area_percent_of_strongest": 4, "kinetic_energy_and_motion": "B 74%, O 25%; stretches B–O"}, {"frequency_cm-1": 1284, "symmetry": "B1", "area_percent_of_strongest": "<1", "kinetic_energy_and_motion": "B 70%, O 29%; stretches B–O"}, {"frequency_cm-1": 1325, "symmetry": "A2", "area_percent_of_strongest": 13, "kinetic_energy_and_motion": "B 67%, O 32%; stretches B–O"}, {"frequency_cm-1": 1381, "symmetry": "B1", "area_percent_of_strongest": 1, "kinetic_energy_and_motion": "B 71%, O 29%; stretches B–O"}, {"frequency_cm-1": 1418, "symmetry": "A1", "area_percent_of_strongest": 24, "kinetic_energy_and_motion": "B 72%, O 28%; stretches B–O"}, {"frequency_cm-1": 1418, "symmetry": "B2", "area_percent_of_strongest": "<1", "kinetic_energy_and_motion": "B 72%, O 28%; stretches B–O"}, {"frequency_cm-1": 1426, "symmetry": "A2", "area_percent_of_strongest": "<1", "kinetic_energy_and_motion": "B 71%, O 29%; stretches B–O"}, {"frequency_cm-1": 1427, "symmetry": "B2", "area_percent_of_strongest": "<1", "kinetic_energy_and_motion": "B 71%, O 29%; stretches B–O"}, {"frequency_cm-1": 1432, "symmetry": "A1", "area_percent_of_strongest": "<1", "kinetic_energy_and_motion": "B 70%, O 30%; stretches B–O"}, {"frequency_cm-1": 1461, "symmetry": "B1", "area_percent_of_strongest": "<1", "kinetic_energy_and_motion": "B 70%, O 29%; stretches B–O"}, {"frequency_cm-1": 1465, "symmetry": "B2", "area_percent_of_strongest": 1, "kinetic_energy_and_motion": "B 70%, O 29%; stretches B–O"}, {"frequency_cm-1": 1517, "symmetry": "A2", "area_percent_of_strongest": "<1", "kinetic_energy_and_motion": "B 68%, O 32%; stretches B–O"}, {"frequency_cm-1": 1518, "symmetry": "A1", "area_percent_of_strongest": 100, "kinetic_energy_and_motion": "B 68%, O 32%; stretches B–O"}], "optical_modes_by_where_symmetry_allows_them": {"Raman": "40A2", "Raman and infrared": "43A1 + 39B1 + 43B2"}, "mean_electronic_permittivity": 2.44}, "ground_state": {"method": "r²SCAN", "program": "dft", "energy_above_hull_meV_per_atom": 0, "magnetic_order": "none"}, "notes_on_the_results": {"notes": ["Its lines under 50 cm⁻¹ aren't counted among the strongest, in the shares or in the efficiencies. They lie close to the laser's own line, and their areas go nearly as the inverse square of an unsure frequency. As calculated, and in percent of the strongest line above 50 cm⁻¹, those areas are 2 at 35, under 1 at 37, 113 at 38 and under 1 at 48 cm⁻¹.", "The line at 726 cm⁻¹ is 78% as strong as the strongest, so the calculation's error could make them change places.", "In the vibration at 1518 cm⁻¹, with the largest move of an atom taken as 0.1 Å, the first-order changes of length include −0.07 to +0.16 Å for B–O (1.31 to 1.49 Å long, and changing most at 1.31) and −0.05 to 0.00 Å for Li–O (1.87 to 2.12 Å long, and changing most at 1.94).", "For the three strongest lines above 50 cm⁻¹, the sites with at least 15% of the kinetic energy are: B2 (65%) and O4 (30%) in the A1 line at 1518 cm⁻¹; B3 (25%), O8 (22%) and O3 (19%) in the A1 line at 726 cm⁻¹; Rb (62%) in the A1 line at 108 cm⁻¹. An element's sites are numbered in the structure's order.", "Polar modes are given at their transverse frequencies, with only the Raman area that is scattered within about 15 cm⁻¹ of those. Their longitudinal and oblique waves scatter at other frequencies, up to 1539 cm⁻¹, and are left out of the lines, the total and the shares."]}, "run_times": {"this_property": ["r²SCAN DFPT Γ-point phonons, permittivity and Born charges with their ground state (56 atoms, 24 k-points, further k-points of its own for the field's response): 3.5 min on 16 vCPUs (Intel Xeon).", "r²SCAN DFPT Raman tensors and χ⁽²⁾ with their ground state (56 atoms, 16 k-points, 25-point k-mesh for the density and further k-points of its own for the field's response): 2.7 min on 16 vCPUs (Intel Xeon).", "Together these used 1.7 vCPU-hours."]}}